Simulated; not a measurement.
{"formula": "SiP2", "space_group": "Pnma", "property": "one free layer's structure and bands, and the energy to peel it off the crystal", "method": {"name": "r²SCAN+rVV10, with HSE06 for the gap that is marked so", "program": "dft", "known_error": "In our tests its exfoliation energies lay within the wide scatter of measurements for three crystals and 35% under the one measurement for a fourth, the gaps of 11 monolayers were on average a fifth narrower than tunnelling spectra give on a substrate (which itself narrows them), and the ionisation energies of three dichalcogenides were within 0.15 eV of the usual values on a substrate, so that with the narrow gaps their affinities came out 0.4 to 0.6 eV too large, while wide-gap BN's ionisation energy was 1.5 eV too small. Those tests were all without HSE06."}, "notes": ["X lies along the layer's a, and Y along its b.", "The layer's values leave out spin–orbit coupling.", "The layer was relaxed with about 14 Å of vacuum between its images, keeping its symmetry, and wasn't tested for distortions or unstable vibrations. Its cell is converged to about 0.3% by its stress, with any steps made between relaxations in fixed cells.", "The space group and the ground state are the bulk crystal's, as are the sizes of the errors in the later notes, though their warnings about the method hold for the layer too.", "The remaining notes are on the crystal's structure and ground state.", "The gap in r²SCAN+rVV10 is typically 20 to 30% too narrow, by our tests."], "caution": "Some of these results are doubtful; see the notes after them.", "structure": {"free_layer": {"layer_group_in_its_standard_setting": "pm2_1b", "cell": {"a": 3.435, "b": 10.131, "gamma": 90.0}, "columns": ["element", "x", "y", "height_Å"], "atoms": [["Si", 0.0, 0.5415, -1.338], ["Si", 0.5, 0.8251, -0.296], ["Si", 0.5, 0.3251, 0.296], ["Si", 0.0, 0.0415, 1.338], ["P", 0.0, 0.3689, -2.78], ["P", 0.5, 0.6707, -1.927], ["P", 0.5, 0.2532, -1.913], ["P", 0.0, 0.9608, -0.765], ["P", 0.0, 0.4608, 0.765], ["P", 0.5, 0.7532, 1.913], ["P", 0.5, 0.1707, 1.927], ["P", 0.0, 0.8689, 2.78]], "relaxed_in": "r²SCAN+rVV10"}, "bulk_crystal": {"cell": {"a": 10.166, "b": 3.435, "c": 14.132}, "sites": [["Si", "4c", 0.1234, 0.25, 0.1557], ["Si", "4c", 0.1603, 0.25, 0.7692], ["P", "4c", 0.0062, 0.25, 0.884], ["P", "4c", 0.0903, 0.25, 0.6125], ["P", "4c", 0.2051, 0.25, 0.3041], ["P", "4c", 0.2935, 0.25, 0.0514]], "relaxed_in": "r²SCAN+rVV10", "starting_structure": "a calculated one from the Materials Cloud three-dimensional crystals database, as copied in the data set Massive Atomic Diversity"}}, "values": {"exfoliation_energy_meV_per_Å2": 20.0, "exfoliation_energy_meV_per_atom": 58, "layer_band_gap_eV": 1.74, "layer_gap_is_direct": true, "layer_valence_top_at": "a point 0.8 of the way from Γ to Y", "layer_conduction_bottom_at": "a point 0.8 of the way from Γ to Y", "layer_band_gap_hse06_eV": 2.24, "layer_ionisation_energy_eV": 5.92, "layer_electron_affinity_eV": 4.17, "layer_magnetic_order": "none", "layer_thickness_between_outermost_nuclei_Å": 5.56, "layer_strain_when_freed_percent": {"least": -0.3, "greatest": 0.0}, "layer_spacing_in_the_crystal_Å": 7.07, "shortest_contact_between_layers_Å": 3.7}, "ground_state": {"method": "r²SCAN+rVV10", "program": "dft", "energy_above_hull_meV_per_atom": 18, "magnetic_order": "none"}, "notes_on_the_results": {"notes": ["Where the edges lie is less sure than the gap, since other valleys may come close.", "In HSE06, by the DFT code, at the same positions and without spin–orbit coupling, the layer's gap is 2.24 eV, direct or nearly so. The crystal's gap in HSE06 is 2.01 eV.", "The shortest contact between the crystal's layers is P–P, which may be partly a chemical bond, unlike those in the van der Waals crystals of our tests.", "The remaining notes are on the crystal's structure and ground state.", "The crystal lies 18 meV per atom above another structure of this formula, a measured one (COD 8104412) in space group Pa-3, whose strongest bonds, judged by their lengths, form a three-dimensional network."]}, "run_times": {"this_property": ["r²SCAN+rVV10 single point, 3 runs: from 12 s (12 atoms, 21 k-points, cell with vacuum) to 14 s (24 atoms, 42 k-points) on 4 vCPUs (AMD EPYC), summing to 39 s.", "r²SCAN+rVV10 single point, 8 runs (24 atoms, 42 k-points): 5 to 8 s each on 16 vCPUs, summing to 49 s.", "r²SCAN+rVV10 relaxation in a fixed cell, 4 runs (12 atoms, 21 k-points, cell with vacuum): from 6 s to 8 s (both of those: 5 steps) on 16 vCPUs, summing to 29 s.", "r²SCAN+rVV10 single point with band energies, 3 runs (12 atoms, 21 k-points, cell with vacuum): from 12 s (bands at 27 k-points) to 13 s (bands at 43 k-points) on 16 vCPUs, summing to 37 s.", "HSE06 single point with band energies, 2 runs: 17 s (24 atoms, 24 k-points, bands at 3 k-points) and 23 s (12 atoms, 12 k-points, bands at 5 k-points, cell with vacuum) on 32 vCPUs (AMD EPYC).", "Together these used 55 vCPU-minutes."]}}